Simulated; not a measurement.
{"formula": "Pt5GaSi", "space_group": "P4/mmm", "property": "orbital make-up of the electronic states", "method": {"name": "r²SCAN, with Löwdin's projections of the states", "program": "our DFT code", "known_error": "In our tests on 61 crystals, our DFT code and VASP agreed within 0.05 eV on a centre and 1 point on a share nine times in ten, but another choice of orbitals often changes a share by 10 to 60% of itself, and typically moves a centre by 0.1 eV, or by 0.3 for an early metal's d and 0.7 for a metal's p."}, "notes": ["Our DFT code projects the states on free atoms' orbitals, made orthogonal by Löwdin's method, and our own script averages over energy, so counts and shares are approximate.", "A shell's centre is the mean energy of the middle 80% of its filled states, over all its element's atoms, and its marks are the means around their 10% and 90% points. Its count includes its share of the bonds, so a formally empty shell has one too.", "Energies are from the Fermi level, and states are counted down to −12 eV, or −17 for Ga 4s, Ga 4p and Si 3p. A shell may have gaps between its marks, so its centre is a mean and needn't be a level. Weight in a distant band can pull a mark far out, and the centre too.", "Densities of states are of both spins, and are converged to about 5%, except beside narrow peaks and in dips. Those at the Fermi level are averaged over about 0.1 eV, so beside a steep edge they take in its tail.", "The rest of the states lies in shells that aren't named, such as most elements' outer s, or in no orbital, as between the atoms. Most metals' empty p shells aren't projected on, so their neighbours' counts and shares take in part of that weight.", "These states are calculated without spin–orbit coupling, which would split Pt 5d."], "values": {"filled_shells": {"Pt 5d": {"electrons_per_atom": 9.0, "centre_eV": -3.33, "lower_mark_eV": -6.0, "upper_mark_eV": -1.0}, "Ga 4s": {"electrons_per_atom": 1.2, "centre_eV": -7.06, "lower_mark_eV": -9.2, "upper_mark_eV": -0.8}, "Ga 4p": {"electrons_per_atom": 2.1, "centre_eV": -4.64, "lower_mark_eV": -7.5, "upper_mark_eV": -1.4}, "Si 3p": {"electrons_per_atom": 2.8, "centre_eV": -4.88, "lower_mark_eV": -7.4, "upper_mark_eV": -0.9}}, "states_at_the_fermi_level_per_eV_per_atom": 0.45, "mean_states_per_eV_per_atom_in_ranges_from_the_fermi_level": {"−1.5 to 0 eV": 0.91, "−0.3 to 0 eV": 0.56, "0 to 0.3 eV": 0.31, "0 to 1.5 eV": 0.2}, "shares_at_the_fermi_level_percent": {"Pt 5d": 75, "Si 3p": 7, "Ga 4s": 4, "Ga 4p": 4, "the rest": 9}, "states_at_the_fermi_level_per_eV_per_atom_of_its_element": {"Pt 5d": 0.48, "Ga 4s": 0.14, "Ga 4p": 0.12, "Si 3p": 0.24}}, "structure": {"cell": {"a": 3.909, "c": 6.958}, "sites": [["Pt", "1a", 0, 0, 0], ["Pt", "4i", 0, 0.5, 0.2887], ["Ga", "1c", 0.5, 0.5, 0], ["Si", "1b", 0, 0, 0.5]], "relaxed_in": "r²SCAN", "starting_structure": "a calculated one from the Alexandria database"}, "ground_state": {"method": "r²SCAN", "program": "our DFT code", "energy_above_hull_meV_per_atom": 30, "magnetic_order": "none"}, "notes_on_the_results": {"notes": ["Within 1.5 eV of the Fermi level the density of states, per eV and atom and averaged over about 0.1 eV, is highest (1.59) at the lower end of that range. Within 1.5 eV of the Fermi level it is lowest (0.092) at +0.75 eV."]}, "run_times": {"this_property": ["Our DFT code, r²SCAN single point with density of states (7 atoms, 405 k-points, 2,890-point k-mesh for the density of states): 41 s on 4 vCPUs (AMD EPYC)."]}}